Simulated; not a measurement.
{"formula": "BaIn2Te4", "space_group": "Cccm", "property": "shifts of the vibrations at Γ with pressure", "method": {"name": "harmonic modes at Γ, from force constants by displacements in r²SCAN+rVV10, in cells with 2% less and more volume, with the shape and atoms relaxed", "program": "The DFT code, with our own scripts for the modes and their slopes", "known_error": "In our tests on 14 insulators without moments, half of 62 measured slopes, all under 10 cm⁻¹ per GPa, were met within 0.4, and nine in ten within 1.1."}, "notes": ["A Grüneisen parameter is −d ln ν/d ln V, and a slope is that times the frequency over the bulk modulus, both at zero pressure and 0 K.", "Under 50 cm⁻¹ neither a Grüneisen parameter nor a slope counts as a value, since a small error in the forces can change them much.", "In our tests, two codes' Grüneisen parameters differed by up to 0.15 for lines above 170 cm⁻¹, and mostly by up to 0.4 for those from 90 to 150, and none under 90 was compared. For a line near 90 cm⁻¹ that pressure softens fast, they were −5.9 and −4.4.", "Polar modes are taken at their transverse frequencies.", "The values leave out spin–orbit coupling.", "The remaining notes are on the crystal's structure and ground state.", "The gap in r²SCAN+rVV10 is typically 20 to 30% too narrow, by our tests.", "With spin–orbit coupling a gap in r²SCAN+rVV10 is usually too narrow, so it needn't be nearer the real one than the gap without."], "structure": {"cell": {"a": 7.177, "b": 12.089, "c": 12.185}, "sites": [["Ba", "4a", 0, 0, 0.25], ["In", "8l", 0.0017, 0.2611, 0], ["Te", "8k", 0.25, 0.25, 0.1787], ["Te", "8l", 0.2343, 0.9284, 0]], "relaxed_in": "r²SCAN+rVV10", "starting_structure": "a calculated one from the Materials Project"}, "values": {"highest_mode_slope_cm-1_per_GPa": 4.2, "highest_mode_gruneisen_parameter": 0.5, "least_gruneisen_parameter_of_modes_from_50_cm-1": 0.1, "modes": [{"frequency_cm-1": 31, "symmetry": "B3g", "allowed_in": "Raman", "gruneisen_parameter": null, "slope_cm-1_per_GPa": null, "kinetic_energy_and_motion": "Ba 53%, Te 45%"}, {"frequency_cm-1": 32, "symmetry": "B3u", "allowed_in": "infrared", "gruneisen_parameter": null, "slope_cm-1_per_GPa": null, "kinetic_energy_and_motion": "Te 64%, In 35%"}, {"frequency_cm-1": 35, "symmetry": "B2u", "allowed_in": "infrared", "gruneisen_parameter": null, "slope_cm-1_per_GPa": null, "kinetic_energy_and_motion": "Te 64%, In 36%"}, {"frequency_cm-1": 39, "symmetry": "B2g", "allowed_in": "Raman", "gruneisen_parameter": null, "slope_cm-1_per_GPa": null, "kinetic_energy_and_motion": "Te 63%, Ba 23%"}, {"frequency_cm-1": 40, "symmetry": "B3g", "allowed_in": "Raman", "gruneisen_parameter": null, "slope_cm-1_per_GPa": null, "kinetic_energy_and_motion": "Te 54%, In 37%"}, {"frequency_cm-1": 46, "symmetry": "Au", "allowed_in": "neither Raman nor infrared", "gruneisen_parameter": null, "slope_cm-1_per_GPa": null, "kinetic_energy_and_motion": "Te 55%, In 45%"}, {"frequency_cm-1": 49, "symmetry": "B1g", "allowed_in": "Raman", "gruneisen_parameter": null, "slope_cm-1_per_GPa": null, "kinetic_energy_and_motion": "In 49%, Te 47%"}, {"frequency_cm-1": 49, "symmetry": "B2g", "allowed_in": "Raman", "gruneisen_parameter": null, "slope_cm-1_per_GPa": null, "kinetic_energy_and_motion": "Te 41%, In 31%, Ba 28%"}, {"frequency_cm-1": 50, "symmetry": "B3u", "allowed_in": "infrared", "gruneisen_parameter": null, "slope_cm-1_per_GPa": null, "kinetic_energy_and_motion": "Ba 54%, Te 34%"}, {"frequency_cm-1": 55, "symmetry": "Ag", "allowed_in": "Raman", "gruneisen_parameter": 0.1, "slope_cm-1_per_GPa": 0.2, "kinetic_energy_and_motion": "In 54%, Te 46%"}, {"frequency_cm-1": 59, "symmetry": "B1u", "allowed_in": "infrared", "gruneisen_parameter": 0.3, "slope_cm-1_per_GPa": 0.9, "kinetic_energy_and_motion": "Te 50%, Ba 30%, In 20%"}, {"frequency_cm-1": 59, "symmetry": "B2u", "allowed_in": "infrared", "gruneisen_parameter": 0.6, "slope_cm-1_per_GPa": 1.4, "kinetic_energy_and_motion": "Te 44%, Ba 38%, In 19%"}, {"frequency_cm-1": 72, "symmetry": "B2g", "allowed_in": "Raman", "gruneisen_parameter": 1.6, "slope_cm-1_per_GPa": 4.9, "kinetic_energy_and_motion": "Te 95%"}, {"frequency_cm-1": 80, "symmetry": "B3g", "allowed_in": "Raman", "gruneisen_parameter": 1.3, "slope_cm-1_per_GPa": 4.6, "kinetic_energy_and_motion": "Te 95%"}, {"frequency_cm-1": 83, "symmetry": "Au", "allowed_in": "neither Raman nor infrared", "gruneisen_parameter": 1.0, "slope_cm-1_per_GPa": 3.4, "kinetic_energy_and_motion": "Te 100%"}, {"frequency_cm-1": 86, "symmetry": "B3g", "allowed_in": "Raman", "gruneisen_parameter": 2.5, "slope_cm-1_per_GPa": 9.2, "kinetic_energy_and_motion": "Te 58%, Ba 36%"}, {"frequency_cm-1": 87, "symmetry": "B1g", "allowed_in": "Raman", "gruneisen_parameter": 0.6, "slope_cm-1_per_GPa": 2.3, "kinetic_energy_and_motion": "Ba 39%, Te 37%, In 24%"}, {"frequency_cm-1": 90, "symmetry": "B3u", "allowed_in": "infrared", "gruneisen_parameter": 1.7, "slope_cm-1_per_GPa": 6.4, "kinetic_energy_and_motion": "Te 64%, Ba 29%"}, {"frequency_cm-1": 91, "symmetry": "Ag", "allowed_in": "Raman", "gruneisen_parameter": 0.1, "slope_cm-1_per_GPa": 0.4, "kinetic_energy_and_motion": "Te 62%, In 38%"}, {"frequency_cm-1": 92, "symmetry": "B2u", "allowed_in": "infrared", "gruneisen_parameter": 1.5, "slope_cm-1_per_GPa": 5.7, "kinetic_energy_and_motion": "Te 64%, Ba 33%"}, {"frequency_cm-1": 96, "symmetry": "B1g", "allowed_in": "Raman", "gruneisen_parameter": 0.9, "slope_cm-1_per_GPa": 3.8, "kinetic_energy_and_motion": "Ba 51%, Te 32%, In 17%"}, {"frequency_cm-1": 100, "symmetry": "B2g", "allowed_in": "Raman", "gruneisen_parameter": 2.2, "slope_cm-1_per_GPa": 9.6, "kinetic_energy_and_motion": "Te 48%, Ba 45%"}, {"frequency_cm-1": 105, "symmetry": "B1u", "allowed_in": "infrared", "gruneisen_parameter": 1.9, "slope_cm-1_per_GPa": 8.5, "kinetic_energy_and_motion": "Ba 54%, Te 45%"}, {"frequency_cm-1": 112, "symmetry": "B3u", "allowed_in": "infrared", "gruneisen_parameter": 0.5, "slope_cm-1_per_GPa": 2.5, "kinetic_energy_and_motion": "Te 100%"}, {"frequency_cm-1": 119, "symmetry": "B2u", "allowed_in": "infrared", "gruneisen_parameter": 1.2, "slope_cm-1_per_GPa": 6.0, "kinetic_energy_and_motion": "Te 86%"}, {"frequency_cm-1": 131, "symmetry": "Ag", "allowed_in": "Raman", "gruneisen_parameter": 0.3, "slope_cm-1_per_GPa": 1.8, "kinetic_energy_and_motion": "Te 91%; stretches In–Te"}, {"frequency_cm-1": 132, "symmetry": "B1g", "allowed_in": "Raman", "gruneisen_parameter": 0.4, "slope_cm-1_per_GPa": 2.0, "kinetic_energy_and_motion": "Te 88%; stretches In–Te"}, {"frequency_cm-1": 140, "symmetry": "B3g", "allowed_in": "Raman", "gruneisen_parameter": 0.7, "slope_cm-1_per_GPa": 3.9, "kinetic_energy_and_motion": "In 52%, Te 48%; stretches In–Te"}, {"frequency_cm-1": 143, "symmetry": "B3u", "allowed_in": "infrared", "gruneisen_parameter": 0.4, "slope_cm-1_per_GPa": 2.4, "kinetic_energy_and_motion": "In 62%, Te 37%; stretches In–Te"}, {"frequency_cm-1": 143, "symmetry": "Ag", "allowed_in": "Raman", "gruneisen_parameter": 0.8, "slope_cm-1_per_GPa": 4.8, "kinetic_energy_and_motion": "Te 63%, In 37%; stretches In–Te"}, {"frequency_cm-1": 143, "symmetry": "B2g", "allowed_in": "Raman", "gruneisen_parameter": 0.8, "slope_cm-1_per_GPa": 4.9, "kinetic_energy_and_motion": "Te 53%, In 46%; stretches In–Te"}, {"frequency_cm-1": 143, "symmetry": "B2u", "allowed_in": "infrared", "gruneisen_parameter": 0.4, "slope_cm-1_per_GPa": 2.4, "kinetic_energy_and_motion": "In 60%, Te 40%; stretches In–Te"}, {"frequency_cm-1": 146, "symmetry": "B1g", "allowed_in": "Raman", "gruneisen_parameter": 0.9, "slope_cm-1_per_GPa": 5.6, "kinetic_energy_and_motion": "Te 62%, In 32%; stretches In–Te"}, {"frequency_cm-1": 166, "symmetry": "B1u", "allowed_in": "infrared", "gruneisen_parameter": 0.5, "slope_cm-1_per_GPa": 3.3, "kinetic_energy_and_motion": "In 53%, Te 47%; stretches In–Te"}, {"frequency_cm-1": 169, "symmetry": "B3u", "allowed_in": "infrared", "gruneisen_parameter": 0.6, "slope_cm-1_per_GPa": 4.0, "kinetic_energy_and_motion": "In 58%, Te 42%; stretches In–Te"}, {"frequency_cm-1": 170, "symmetry": "B2u", "allowed_in": "infrared", "gruneisen_parameter": 0.58, "slope_cm-1_per_GPa": 4.2, "kinetic_energy_and_motion": "In 57%, Te 43%; stretches In–Te"}, {"frequency_cm-1": 179, "symmetry": "Au", "allowed_in": "neither Raman nor infrared", "gruneisen_parameter": 0.41, "slope_cm-1_per_GPa": 3.2, "kinetic_energy_and_motion": "In 54%, Te 46%; stretches In–Te"}, {"frequency_cm-1": 195, "symmetry": "Ag", "allowed_in": "Raman", "gruneisen_parameter": 0.55, "slope_cm-1_per_GPa": 4.6, "kinetic_energy_and_motion": "In 61%, Te 39%; stretches In–Te"}, {"frequency_cm-1": 195, "symmetry": "B1g", "allowed_in": "Raman", "gruneisen_parameter": 0.5, "slope_cm-1_per_GPa": 4.2, "kinetic_energy_and_motion": "In 66%, Te 34%; stretches In–Te"}], "bulk_modulus_GPa": 23, "percent_change_of_axes_for_1_percent_of_volume": {"a": 0.22, "b": 0.38, "c": 0.4}}, "ground_state": {"method": "r²SCAN+rVV10", "program": "dft", "energy_above_hull_meV_per_atom": 0, "magnetic_order": "none"}, "notes_on_the_results": {"notes": ["A separate calculation of its harmonic spectrum, by frozen waves, found no imaginary mode at its own wavevectors."]}, "run_times": {"this_property": ["r²SCAN+rVV10 relaxation in a fixed cell, 6 runs (14 atoms, 81 k-points): from 9 s (1 step) to 26 s (4 steps) on 16 vCPUs (AMD EPYC), summing to 1.8 min.", "r²SCAN+rVV10 finite-difference Γ-point phonons with their ground state, 4 runs (14 atoms): from 2.0 min (48 k-points) to 5.8 min (180 k-points) on 16 vCPUs (AMD EPYC), summing to 19 min.", "Together these used 5.4 vCPU-hours."]}}